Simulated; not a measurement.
{"formula": "InAl3P4", "space_group": "P-43m", "property": "core-level binding energy in X-ray photoemission", "of": {"line": "Al 2p3/2"}, "method": {"name": "HSE06 without the valence electrons' spin–orbit coupling, with a core electron taken out of one atom in a supercell of 32 atoms, and the valence electrons relaxed (ΔSCF)", "program": "dft", "known_error": "In our tests without moments, this calculation in HSE06 missed 25 measured lines of B to Ti by 0.45 eV on average, mostly on the low side."}, "notes": ["The hole leaves the supercell charged. The DFT code adds 0.30 eV for its periodic images, with the electrons' permittivity of 7.8 that it gives in r²SCAN.", "Counted from the valence band's top, an energy tells as much of that top as of the atom's charge, and a spectrum that is counted from the Fermi level would lie higher.", "The energies are the calculation's own, with no measured line to set their scale. In the supercell, the DFT code's search for a lower state of the electrons was off. Satellites, vibrations and surfaces are left out.", "The remaining notes are on the crystal's structure and ground state.", "The gap in r²SCAN is typically 20 to 30% too narrow, by our tests."], "values": {"binding_energy_from_the_valence_band_top_eV": 72.46, "counted_from": "the valence band's top"}, "structure": {"cell": {"a": 5.58}, "sites": [["In", "1a", 0, 0, 0], ["Al", "3c", 0, 0.5, 0.5], ["P", "4e", 0.261, 0.261, 0.261]], "relaxed_in": "r²SCAN", "starting_structure": "an ordered model of a disordered alloy, made by putting other elements into a structure from the Materials Project or the Crystallography Open Database and relaxing it with the learned potential PET-OMat"}, "ground_state": {"method": "r²SCAN", "program": "dft", "energy_above_hull_meV_per_atom": 12, "magnetic_order": "none"}, "notes_on_the_results": {"notes": ["The same calculation in plain r²SCAN gives 74.23 eV. Part of that difference is the core's own, and alike in all of the element's crystals."]}, "run_times": {"this_property": ["HSE06 single point (8 atoms, 32 k-points): 7 s on 16 vCPUs (AMD EPYC).", "r²SCAN DFPT permittivity and Born charges with their ground state (8 atoms, 108 k-points, further k-points of its own for the field's response): 14 s on 4 vCPUs (AMD EPYC).", "pydefect, image-charge correction: 2 s on 4 vCPUs (AMD EPYC).", "HSE06 ΔSCF core-level binding energy from a ground state and a spin-polarised core-hole run (32 atoms, 2×2×2 k-mesh): 3.5 min on 16 vCPUs (AMD EPYC).", "r²SCAN single point (8 atoms, 32 k-points): 4 s on 4 vCPUs (AMD EPYC).", "r²SCAN ΔSCF core-level binding energy from a ground state and a spin-polarised core-hole run (32 atoms, 2×2×2 k-mesh): 21 s on 16 vCPUs (AMD EPYC).", "Together these used 65 vCPU-minutes."]}}